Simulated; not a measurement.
{"formula": "YRhGa", "space_group": "Pnma", "property": "phonon-limited electrical resistivity", "method": {"name": "Harmonic phonons and their coupling to the electrons by linear response in r²SCAN, without spin–orbit coupling, and then the Boltzmann equation, whose result our own script scales to the converged plasma energy", "program": "dft", "known_error": "In our tests it gave 0.35 to 1.6 times the measured resistivities of 37 compounds, and typically 0.85 times."}, "notes": ["The mesh of phonons stands for a supercell 12 Å wide. The electrons' smearing of 0.4 eV, with which the phonons were calculated, can hide a weak charge-density wave. For the sums over the Fermi surface, the phonons and their coupling were interpolated onto a much denser mesh.", "The resistivity that is given without an axis is the inverse of the conductivity's mean over directions, the mean free path is a mean too, and the plasma energy a root mean square.", "In our tests on 20 superconductors, λ in r²SCAN was typically 1.5 times the value inferred from experiment."], "caution": "Some of these results are doubtful; see the notes after them.", "values": {"resistivity_300K_microohm_cm": 48, "resistivity_by_axis_300K_microohm_cm": {"a": 44, "b": 29, "c": 180}, "resistivity_rise_300K_percent_per_K": 0.35, "resistivity_77K_microohm_cm": 9.2, "resistivity_of_8nm_wire_along_best_of_three_axes_300K_microohm_cm": 36, "current_weighted_mean_free_path_300K_nm": 3.7, "drude_lifetime_300K_fs": 7.5, "electronic_thermal_conductivity_by_wiedemann_franz_300K_W_per_m_K": 15, "plasma_energy_eV": 3.7, "plasma_energy_by_axis_eV": {"a": 3.7, "b": 4.9, "c": 1.9}, "root_mean_square_fermi_speed_1e6_m_per_s": 0.41, "states_of_both_spins_at_fermi_level_per_eV_per_atom": 0.58, "electron_phonon_coupling_lambda": 0.58, "transport_electron_phonon_coupling": 0.58, "phonon_energy_below_which_half_of_the_transport_coupling_lies_meV": 12, "phonon_energy_below_which_half_of_the_resistivity_at_77K_lies_meV": 10}, "structure": {"cell": {"a": 6.802, "b": 4.309, "c": 7.71}, "sites": [["Y", "4c", 0.0264, 0.25, 0.1885], ["Rh", "4c", 0.2721, 0.25, 0.8903], ["Ga", "4c", 0.1553, 0.25, 0.5689]], "relaxed_in": "r²SCAN", "starting_structure": "a calculated one from the Materials Project"}, "ground_state": {"method": "r²SCAN", "program": "dft", "energy_above_hull_meV_per_atom": 0, "magnetic_order": "none"}, "notes_on_the_results": {"notes": ["In μΩ cm, the resistivity is 1207 times the transport coupling, λ_tr, over the square of the plasma energy in eV, times 0.98 for how fully 300 K excites the phonons, and times 0.97 for the rest: the current favours the states that scatter least, and the bands change within kT of the Fermi level. The rise with temperature and the value at 77 K are by Ziman's formula, which at 77 K lay 10 to 80% above the full Boltzmann equation in our tests.", "The wire is a square one along b, the best of three directions at right angles, whose walls scatter every electron diffusely. Wires in other directions may differ: in our two tests on cubic metals, they gave up to 7% more in NiAl, and about twice as much in ReO₃.", "The mean free path isn't scaled to the converged plasma energy, and its convergence with the mesh for the Fermi surface wasn't checked. With an eighth of the points on the mesh for the Fermi surface, the resistivity comes out within 1%, and the wire's differs by 1%. The full mesh's density of states is within 3% of the converged one. The phonons' own mesh wasn't refined. At q = (0, 0, 0.5), q = (0, 0.5, 0.5), q = (0.5, 0, 0.5) and q = (0.5, 0.5, 0.5) in the reciprocal axes of the cell that is given, where a distortion would double the primitive cell, the phonons are merely interpolated, so an instability there could be missed.", "The remaining notes are on the crystal's structure and ground state.", "Learned potentials relaxed some other structures of this formula and put them higher, and DFT didn't calculate them, so one may still be lower."]}, "run_times": {"this_property": ["r²SCAN single point (12 atoms, 54 k-points): 9 s on 4 vCPUs (Intel Xeon).", "r²SCAN single point (12 atoms, 400 k-points): 5 s on 16 vCPUs (AMD EPYC).", "r²SCAN relaxation (12 atoms, 168 k-points, 2 steps): 6 s on 16 vCPUs (AMD EPYC).", "r²SCAN DFPT electron–phonon coupling with its ground state, Boltzmann resistivity and Eliashberg equations (12 atoms, 216 k-points, 8-point q-mesh, 4,096-point fine k- and q-mesh): 80 min on 60 vCPUs (Intel Xeon).", "Together these used 80 vCPU-hours."]}}